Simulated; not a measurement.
{"formula": "La2Cu2Zn", "space_group": "Cmmm", "property": "orbital make-up of the electronic states", "method": {"name": "r²SCAN, with Löwdin's projections of the states", "program": "our DFT code", "known_error": "In our tests on 61 crystals, our DFT code and VASP agreed within 0.05 eV on a centre and 1 point on a share nine times in ten, but another choice of orbitals often changes a share by 10 to 60% of itself, and typically moves a centre by 0.1 eV, or by 0.3 for an early metal's d and 0.7 for a metal's p."}, "notes": ["Our DFT code projects the states on free atoms' orbitals, made orthogonal by Löwdin's method, and our own script averages over energy, so counts and shares are approximate.", "A shell's centre is the mean energy of the middle 80% of its filled states, over all its element's atoms, and its marks are the means around their 10% and 90% points. Its count includes its share of the bonds, so a formally empty shell has one too.", "In our tests against measurement (in arXiv:1505.05245 and arXiv:2007.11150), r²SCAN put the d states of Zn and Cd 1.6 to 3.2 eV too high.", "Energies are from the Fermi level, and states are counted down to −12 eV, or −17 for La 5d and Zn 3d. A shell may have gaps between its marks, so its centre is a mean and needn't be a level. Weight in a distant band can pull a mark far out, and the centre too.", "Densities of states are of both spins, and are converged to about 5%, except beside narrow peaks and in dips. Those at the Fermi level are averaged over about 0.1 eV, so beside a steep edge they take in its tail.", "The rest of the states lies in shells that aren't named, such as most elements' outer s, or in no orbital, as between the atoms. Most metals' empty p shells aren't projected on, so their neighbours' counts and shares take in part of that weight.", "The d shell of La is wide enough to take in part of the neighbours' states, so its weight in the filled states and at the Fermi level can be too high.", "The f shell of La is empty in the free atom, so its count is mixed in from other states, and its weight in the filled states and at the Fermi level depends much on the projection."], "structure": {"cell": {"a": 4.093, "b": 14.441, "c": 3.865}, "sites": [["La", "4i", 0, 0.1221, 0], ["Cu", "4j", 0, 0.2977, 0.5], ["Zn", "2c", 0.5, 0, 0.5]], "relaxed_in": "r²SCAN", "starting_structure": "a calculated one, made by putting other elements into a structure from the Materials Project or the Crystallography Open Database and relaxing it with the learned potential PET-OMat"}, "values": {"filled_shells": {"La 5d": {"electrons_per_atom": 2.5, "centre_eV": -1.98, "lower_mark_eV": -4.6, "upper_mark_eV": -0.2}, "La 4f": {"electrons_per_atom": 0.2, "centre_eV": -1.47, "lower_mark_eV": -4.0, "upper_mark_eV": -0.1}, "Cu 3d": {"electrons_per_atom": 9.7, "centre_eV": -3.36, "lower_mark_eV": -4.0, "upper_mark_eV": -2.7}, "Zn 3d": {"electrons_per_atom": 9.9, "centre_eV": -7.13, "lower_mark_eV": -7.2, "upper_mark_eV": -7.1}}, "states_at_the_fermi_level_per_eV_per_atom": 0.75, "mean_states_per_eV_per_atom_in_ranges_from_the_fermi_level": {"−1.5 to 0 eV": 0.59, "−0.3 to 0 eV": 0.64, "0 to 0.3 eV": 0.96, "0 to 1.5 eV": 0.91}, "shares_at_the_fermi_level_percent": {"La 5d": 64, "La 4f": 8, "Cu 3d": 4, "the rest": 25}, "states_at_the_fermi_level_per_eV_per_atom_of_its_element": {"La 5d": 1.2, "La 4f": 0.14, "Cu 3d": 0.074, "Zn 3d": 0.017}}, "ground_state": {"method": "r²SCAN", "program": "our DFT code", "energy_above_hull_meV_per_atom": 21, "magnetic_order": "none"}, "notes_on_the_results": {"notes": ["Within 1.5 eV of the Fermi level the density of states, per eV and atom and averaged over about 0.1 eV, is highest (1.09) at +0.70 eV. Within 1.5 eV of the Fermi level it is lowest (0.34) at the lower end of that range.", "The remaining notes are on the crystal's structure and ground state.", "The crystal's relaxation began in space group C2/m with 10 atoms in the primitive cell, and ended within 0.03 Å of the higher symmetry of space group Cmmm."]}, "run_times": {"this_property": ["Our DFT code, r²SCAN single point with density of states (5 atoms, 9×9×9 k-mesh, 17×17×17 k-mesh for the density of states): 22 s on 16 vCPUs (AMD EPYC)."]}}